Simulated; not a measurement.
{"formula": "Bi4Ge3O12", "space_group": "I-43d", "property": "point defect", "of": {"defect": "interstitial Bi"}, "method": {"name": "r²SCAN supercell at one k-point, searched from several starting structures in PBEsol, relaxed in VASP, given its energies by single points in our DFT code, corrected for its size, and set against HSE06's band edges", "program": "VASP 6.6.1 for the supercells' structures, with our DFT code for their energies, our DFT code for the band edges and the permittivity, and pydefect 0.10.1 for the correction", "known_error": "This sort of defect wasn't checked systematically, but donors' levels deeper than 0.1 eV were 0.4 eV from measured ones on average, and anion vacancies' 0.6 eV; formation energies were 0.5 eV off for Schottky and Frenkel pairs, nearly all in halides, and a like calculation of neutral oxygen vacancies was 0.8 eV off. All those tests but the oxygen vacancies' had VASP's energies for the supercells, and not our DFT code's. The cells weren't relaxed again in our DFT code, which would usually change the energies only slightly. A capture's relaxation and emission peak are more sensitive to that."}, "notes": ["Charges from +3 to −3 were calculated, in a supercell of 76 atoms whose images lie 10.5 Å apart. There, at one k-point, VASP relaxed 23 defect structures with PBEsol, and then, with r²SCAN, the best at each charge that the defect held. A relaxation stops, often at its first step in the second functional, once it is predicted to gain under 4 meV more in the first or 8 meV in the second, and that gain is counted. One that runs out of steps may have up to 50 meV left. The size correction (after Kumagai and Oba) uses a static permittivity of 15.5.", "The remaining notes are on the crystal's structure and ground state.", "With spin–orbit coupling a gap in r²SCAN is usually too narrow, so it needn't be nearer the real one than the gap without."], "caution": "Some of these results are doubtful; see the notes after them.", "values": {"host_band_gap_eV": 4.96, "stable_charges": null, "transition_levels": [{"charges": "+3/+1", "above_valence_band_eV": 2.59, "below_conduction_band_eV": 2.37}, {"charges": "+1/-1", "above_valence_band_eV": null, "below_conduction_band_eV": null}, {"charges": "-1/-2", "above_valence_band_eV": null, "below_conduction_band_eV": null}, {"charges": "-2/-3", "above_valence_band_eV": 4.04, "below_conduction_band_eV": 0.92}], "formation_energy_with_fermi_level_at_valence_band_top_eV": {"+3": -4.32, "+2": -1.59, "+1": 0.87, "0": 4.93, "-1": null, "-2": 11.21, "-3": 15.25}, "formation_energy_with_fermi_level_in_mid_gap_eV": 3.12, "growth_for_these_energies": {"favours_the_defect": "most", "chemical_potentials_from_elements_at_0_K_eV": {"Bi": 0.0}, "in_equilibrium_with": ["elemental Bi"]}, "opposite_growth": {"chemical_potentials_from_elements_at_0_K_eV": {"Bi": -1.87}, "in_equilibrium_with": ["O₂ gas at 1000 K and 1 bar", "solid GeO₂ from the Materials Project"], "adds_to_formation_energy_eV": 1.87}, "unpaired_electrons": {"+3": 0, "+1": 0, "-1": 0, "-2": 1, "-3": 0}, "capture_of_a_carrier": {"charge_before": 2, "captures": "electron", "zero_phonon_line_eV": 2.5, "relaxation_energy_eV": 1.41, "mean_phonon_energy_meV": null, "huang_rhys_factor": null, "classical_barrier_to_nonradiative_capture_eV": null, "emission_peak_if_radiative_eV": 1.09, "emission_width_at_300_K_eV": 0.66}}, "structure": {"cell": {"a": 10.543}, "sites": [["Bi", "16c", 0.0865, 0.0865, 0.0865], ["Ge", "12a", 0.375, 0, 0.25], ["O", "48e", 0.0383, 0.1238, 0.6804]], "relaxed_in": "r²SCAN", "starting_structure": "a measured one from the Crystallography Open Database"}, "ground_state": {"method": "r²SCAN", "program": "our DFT code", "energy_above_hull_meV_per_atom": 0, "magnetic_order": "none"}, "notes_on_the_results": {"notes": ["Aligned by the mean electrostatic potential, HSE06's valence-band top lies 0.51 eV below r²SCAN's, and its conduction-band bottom 0.27 eV above r²SCAN's, whose gap is 4.17 eV with the supercell's settings. These values leave out spin–orbit coupling, which narrows the ground state's gap by 0.47 eV. Unless it is said below, a deep level stays put while those edges move, so its depth changes by that edge's shift.", "The formation energies and levels are from single points in our DFT code with r²SCAN, at the same k-point, on the structures that VASP relaxed: the perfect cell's and the defect's at charges of +3, +2, +1, 0, −1, −2 and −3. The elements' energies are our DFT code's too, as the chemical potentials are. The structures, the spins, the orbitals that decide which states count and the relaxation that follows a capture are VASP's. So are r²SCAN's own gap and band edges above, and the energy by which the perfect crystal traps a carrier, which therefore compares only roughly with the energies here.", "The level (+3/+1) takes more than one electron at once (negative U), and there the charge +2 lies 0.13 eV higher.", "At a charge of +3, it has 8 O at 2.39 to 2.71 Å. At a charge of +1, it has 4 O at 2.22 to 2.62 Å, and one Bi atom has moved 1.0 Å away from it. At a charge of −2, with one unpaired electron and 53% of the atoms' spin on one Bi, it has 1 Ge at 2.64 Å, 4 O at 2.93 to 3.17 Å and 3 Bi at 2.95 to 3.22 Å, and one O atom has moved 1.7 Å away from it. At a charge of −3, it has 1 Ge at 2.63 Å, 3 Bi at 2.91 to 3.08 Å and 5 O at 3.11 to 3.20 Å, and 2 O atoms have moved 1.0 to 1.3 Å away from it.", "At a charge of −1 it or the atoms near it can rearrange, but the best such structure that was found misses being stable by 0.20 eV where it comes nearest: it has 3 O at 2.41 to 2.87 Å, 1 Ge at 2.65 Å and 1 Bi at 2.90 Å, and one O atom has moved 1.5 Å away from it.", "At a charge of +2 the defect can capture an electron from the conduction-band bottom, which frees 2.50 eV. The atoms then move, and give 1.41 eV to phonons, so the emission peaks at 1.09 eV. Of that relaxation, 0.24 eV is the correction for the cell's size, mostly for the ions' polarisation beyond it. The motion and its forces are only those within the cell. By the forces that set off that motion, the phonons' mean energy is 27 meV, and so the Huang–Rhys factor is 53. That makes the band 0.46 eV wide at half its height in the cold, and 0.66 eV at 300 K. The two states' parabolas cross 0.21 eV up, which is the classical barrier to capture without light. Any error in HSE06's gap passes into these energies. This capture is at the level (+2/+1), 2.46 eV above the valence-band top and 2.50 eV below the conduction-band bottom. That isn't among the levels above, since the state at a charge of +2 misses being stable by 0.13 eV where it comes nearest. In that state, with one unpaired electron and 57% of the atoms' spin on one Bi, it has 4 O at 2.27 to 2.71 Å. The atoms' path between the two charges isn't known, so the phonons' energy, the Huang–Rhys factor and the barrier can't be trusted. The electron is taken from its band's edge, though by this method it first traps itself in this crystal, by 0.43 eV, which would lower the zero-phonon line by as much. In our tests in GaN, this method's emission peaks were 0.15 to 0.9 eV too low.", "The closed shell at a charge of −1 came out unstable beside a stable open one, from whose structure it wasn't started. So a lower form or spin of it may have been missed, and its energy and levels aren't settled.", "These numbers aren't settled, and are only for information. The charges that came out stable are +3, +1, −2 and −3. With the Fermi level at the valence-band top, the formation energy came out at 7.97 eV at a charge of −1. Counted from the valence-band top, the runs put the level (+1/−2) at 3.45 eV.", "O₂ is taken as no richer than at 1000 K and 1 bar, and all else is at 0 K. With the Fermi level less than 1.44 eV above the valence-band top its energy is below zero, so it would form until it had pushed the Fermi level back.", "The size correction reaches 1.7 eV, so the energy at a charge of +3 is less sure. Each charge's spin was chosen in PBEsol, at a k-point that splits degenerate levels, so a higher one may be the true one. Only a few of its possible places were calculated, so a lower one may have been missed. Only the nearest neighbours are listed, so longer bonds may be left out. In such a compound of Bi, HSE06's gap may be too wide as well as too narrow, and the levels' depths err with it. The edges' error also passes into the formation energies of charged states, and of those with a shallow or localised carrier.", "The remaining notes are on the crystal's structure and ground state.", "The ground state's band edges weren't searched for again with spin–orbit coupling, so its gap with that may be too wide.", "Without spin–orbit coupling, a wide gap in r²SCAN of an oxide of Bi is typically within about 10% of the measured edge of absorption."]}, "run_times": {"this_property": ["Our DFT code, HSE06 single point with band energies (38 atoms, 2×2×2 k-mesh, bands at 2 k-points): 2.6 min on 16 vCPUs (Intel Xeon).", "Our DFT code, r²SCAN single point with band energies (38 atoms, 32 k-points, bands at 4 k-points): 48 s on 4 vCPUs (Intel Xeon).", "Our DFT code, r²SCAN DFPT Γ-point phonons, permittivity and Born charges with their ground state (38 atoms, 3×3×3 k-mesh): 12 min on 16 vCPUs (Intel Xeon).", "pydefect, finite-size charge corrections, 30 runs: 2 to 3 s each on 4 vCPUs (Intel Xeon), summing to 65 s.", "Our DFT code, r²SCAN single point, 8 runs (1 k-point): from 45 s (77 atoms, charged cell) to 6.5 min (77 atoms, spin-polarised, charged cell) on 4 vCPUs (Intel Xeon), summing to 22 min.", "Its runs, timed or not, include those on the perfect crystal, and any on an element, but not those behind its hull of competing phases."]}}